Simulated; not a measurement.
{"formula": "RbTl2VSe4", "space_group": "I-42m", "property": "spin–orbit splittings at the band edges", "method": {"name": "r²SCAN with spin–orbit coupling", "program": "dft", "known_error": "In our tests on 11 semiconductors with no atom heavier than tellurium, r²SCAN's split-off energies were typically 5% under the measured ones (in Carrier and Wei, arXiv:cond-mat/0403409), while its gaps are usually too narrow, and its spin splittings have had only one test against measurement (Sakano et al., arXiv:1205.3005)."}, "notes": ["The bands, and so the gap, were made self-consistent with spin–orbit coupling, with no atom moved.", "Coordinates of k are in the reciprocal axes of the conventional cell.", "The remaining notes are on the crystal's structure and ground state.", "The gap in r²SCAN+rVV10 is typically 20 to 30% too narrow, by our tests."], "values": {"r²SCAN_gap_without_the_coupling_eV": 1.75, "r²SCAN_gap_with_the_coupling_eV": 1.71, "valence_top_at": "near k = (0.5, 0.48, 0)", "conduction_bottom_at": "near k = (0.54, 0.46, 0)", "valence_spin_splitting_meV": 8, "valence_spin_splitting_coefficient_α_eV_Å": 0.34, "conduction_spin_splitting_meV": 16, "conduction_spin_splitting_coefficient_α_eV_Å": 0.16}, "structure": {"cell": {"a": 7.707, "c": 8.123}, "sites": [["Rb", "2a", 0, 0, 0], ["Tl", "4c", 0, 0.5, 0], ["V", "2b", 0, 0, 0.5], ["Se", "8i", 0.1752, 0.1752, 0.3456]], "relaxed_in": "r²SCAN+rVV10", "starting_structure": "a calculated one from the Open Quantum Materials Database"}, "ground_state": {"method": "r²SCAN+rVV10", "program": "dft", "energy_above_hull_meV_per_atom": 6, "magnetic_order": "none"}, "notes_on_the_results": {"notes": ["Without the coupling, neither edge is a threefold level that lies clear of the other bands, so no split-off energy is given.", "Spins at the valence edge: the band's two branches lie 8.2 meV apart. The edge lies 0.017 Å⁻¹ from the zone-boundary point k = (0.5, 0.5, 0), where time reversal makes them meet, and 2.1 meV higher than the band there. Near that point they part by 2αk, with a linear coefficient α of 0.34 eV Å along [1 1 0] and next to nothing across it. The edge's offset is partly in a direction with less splitting, and parts the levels only as 0.012 Å⁻¹ would at the largest α. The spins keep mostly to one axis, along [1 −1 0]. Their component along it makes up 100% of their squared length, with each direction of k weighted by its splitting squared. The points that are equivalent to it, or nearly, have other axes, and over them all the share is 50%. Rashba's pattern makes up 45% of the spins' squared length, with the same weights.", "Spins at the conduction edge: the band's two branches lie 16 meV apart. The edge lies 0.048 Å⁻¹ from the zone-boundary point k = (0.5, 0.5, 0), where time reversal makes them meet, and 3.4 meV lower than the band there. Near that point they part by 2αk, with a linear coefficient α of 0.16 eV Å across [0 0 1] and next to nothing along it. The spins turn the opposite way to k as k goes round the point, in Dresselhaus's pattern. Their component along any one axis makes up at most 57% of their squared length, with each direction of k weighted by its splitting squared. The points that are equivalent to it, or nearly, have other axes, and over them all the share is 50%. Rashba's pattern makes up 1% of the spins' squared length, with the same weights."]}, "run_times": {"this_property": ["r²SCAN single point, 2 runs (8 atoms): 11 s (45 k-points) and 16 s (192 k-points) on 4 vCPUs (Intel Xeon).", "r²SCAN single point with band energies, 2 runs (8 atoms, 45 k-points): 8 s (bands at 4 k-points) and 22 s (bands at 34 k-points) on 4 vCPUs (Intel Xeon).", "r²SCAN+SOC single point with band energies (8 atoms, 45 k-points, with a search for the band edges over many further k-points): 32 s on 16 vCPUs (Intel Xeon).", "Together these used 12 vCPU-minutes."]}}